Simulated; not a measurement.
{"formula": "Na2LiNp3Se6", "space_group": "C2/m", "property": "magnetic ordering temperature, exchange couplings and magnons", "method": {"name": "r²SCAN linear response, with a classical Monte Carlo", "program": "The DFT code and UppASD 6.0.2", "known_error": "Our tests had too few crystals with such spins to give its error."}, "notes": ["These values belong to the calculated collinear order, which may well not be the real one, and another order would have others.", "The spins are turned slightly, with all the electrons free to relax, and the energy is mapped on E = −Σ J e·e over pairs of unit vectors, so a positive J favours parallel spins.", "The response is on a k-mesh of 60 points, with 252 empty bands and a smearing of 0.05 eV.", "The Curie–Weiss temperature is much rougher than an ordering temperature, and can have the wrong sign where couplings compete.", "With the same couplings, quantum spins S would have mean-field and Curie–Weiss temperatures (S + 1)/S times as large as these classical ones.", "An element's sites are numbered as they come in the structure.", "The remaining notes are on the crystal's structure and ground state.", "A partly filled 5f shell has several states in r²SCAN, and a calculation can end in one that is up to 0.1 eV per atom above the lowest, with another gap and another ranking of the magnetic orders.", "The ground state's moments on neptunium are the spins alone, without the orbital moments that spin–orbit coupling brings. The real moments on neptunium, and their order, may be quite different, or they may vanish.", "r²SCAN puts the filled 5f levels of neptunium too high and the empty ones too low, so the real gap may be much wider than r²SCAN's.", "The ground state's two gaps alone don't show whether spin–orbit coupling has inverted the bands.", "With spin–orbit coupling a gap in r²SCAN+rVV10 is usually too narrow, unless the bands are inverted, so it needn't be nearer the real one than the gap without.", "r²SCAN+rVV10 can choose the wrong magnetic order, or give one to a crystal that really has none."], "caution": "Some of these results are doubtful; see the notes after them.", "values": {"curie_temperature_K": null}, "structure": {"cell": {"a": 7.301, "b": 12.642, "c": 7.153, "beta": 109.9}, "sites": [["Na", "4g", 0, 0.3339, 0], ["Li", "2a", 0, 0, 0], ["Np", "2d", 0, 0.5, 0.5], ["Np", "4h", 0, 0.168, 0.5], ["Se", "4i", 0.2438, 0, 0.7442], ["Se", "8j", 0.2509, 0.3355, 0.7459]], "relaxed_in": "r²SCAN+rVV10", "starting_structure": "a calculated one from the Alexandria database"}, "ground_state": {"method": "r²SCAN+rVV10", "program": "dft", "energy_above_hull_meV_per_atom": 2, "magnetic_order": "ferromagnetic", "kind_of_order_is_decided_in_this_method": false}, "notes_on_the_results": {"notes": ["Because of the f moments of Np, none of the figures below is given as a value.", "In this calculation it is an insulator. Its spins are Np1 4.00 and Np2 4.00 μB, with what they induce around them. Spin–orbit coupling is left out, and the functional describes the f moments of Np badly, so what follows may be far from the truth.", "The chief couplings in meV, each with the first atom's number of such neighbours: Np1–Np2 +4.93 (2 at 4.20 Å), +4.81 (4 at 4.22 Å), +0.25 (2 at 8.42 Å), +0.18 (2 at 8.42 Å), +0.03 (8 at 9.31 Å); Np2–Np2 +4.22 (1 at 4.20 Å), +1.99 (1 at 4.20 Å), +4.43 (1 at 4.25 Å), −0.21 (2 at 7.30 Å), −0.12 (2 at 7.30 Å), −0.02 (2 at 7.30 Å).", "All of one atom's couplings add up to: Np1 +30.0, Np2 +25.6 meV. The model fades them out between 7 and 14 Å, and each sum is of the faded ones, though the chief couplings are given whole. Pairs that the crystal's symmetry relates have different couplings in this order, which no Heisenberg model on a rigid lattice would give. The couplings are therefore averaged for all but the magnons, and then add up to: Np1 +30.0, Np2 +25.6 meV.", "In the model this order is stable against every small turn, so no spiral, canting or other order lies lower.", "In a classical Monte Carlo (UppASD) it orders at 61 K, against 105 K in mean field. In one direction its order has next to no stiffness, since its layers or chains are hardly coupled or since couplings cancel, and a lone layer or chain of such spins never quite orders. So the Monte Carlo's figure is only an estimate: the temperature at which the order spreads across the finite sample that was simulated, or across one of its layers. Whether and where the real crystal orders would depend on its anisotropy and on quantum fluctuations, which are left out. The Curie–Weiss temperature is +105 K for these classical spins.", "Magnons, by UppASD's linear spin-wave theory without anisotropy: their band is 23 meV wide, and the stiffness D of ħω = Dq² is 24 meV Å², the geometric mean of three principal values that run from 3.5 to 66. That is an exchange stiffness A of 0.37 pJ/m.", "In our tests this response put near neighbours' couplings up to about 4 meV too far in favour of the order that it started from. With couplings as weak as these, that can decide whether the order is stable, and raise its temperature and its magnons' energies and speeds.", "The remaining notes are on the crystal's structure and ground state.", "The magnetic order is undecided, since an order that lay near or below parallel spins in rougher runs has no final run on this structure.", "The gap depends on the magnetic order: on the k-points of the final runs in r²SCAN+rVV10, an order with opposed spins at +10.3 meV per Np has a gap about 0.4 eV wider than the given order's."]}, "run_times": {"this_property": ["r²SCAN single point (24 atoms, 32 k-points, spin-polarised, light settings): 3.8 min on 16 vCPUs (Intel Xeon).", "r²SCAN single point with exchange couplings (24 atoms, 60 k-points, spin-polarised): 17 min on 32 vCPUs (AMD EPYC).", "UppASD, classical Heisenberg Monte Carlo temperature scan with the model's ground state and spin waves (6 spins and 306 couplings per cell, supercells of some thousands of spins): 21 s on 16 vCPUs (AMD EPYC).", "Together these used 10 vCPU-hours."]}}